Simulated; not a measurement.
{"formula": "La3Ga2Si4", "space_group": "C2/m", "property": "optical response and colour of a metal", "method": {"name": "r²SCAN", "program": "dft", "known_error": "In our tests on 21 metals, its reflectance near 633 nm missed the measured one by 4 percentage points in the median, but by 19 to 28 in copper, TiN and AuAl₂, and in an earlier test by 38 in VN."}, "notes": ["The spectrum is that of independent particles, without local fields or spin–orbit coupling. The free electrons' damping isn't calculated, but taken as 0.1 eV. The transitions between bands are smeared by 0.1 eV, and their lifetimes, which would smooth peaks and dips, are left out.", "A reflectance is a flat surface's at normal incidence, and the colour is that of its mirror reflection in daylight. They and ε are means over polarisations. The film is free-standing and has that mean ε, and the sunlight is AM1.5G. The sphere is far smaller than the wavelength, and a value for a range is a mean over photon energy. The dip is the lowest clear local minimum from 390 to 750 nm, and its place is only rough.", "r²SCAN misplaces the f levels of La, so the transitions from or to them are unreliable.", "The lowest plasmon is taken as the first energy at which ε₁ rises through zero with an ε₂ under 2, or under 5 if that zero is sharp. The strongest peak of energy loss can lie far higher. Over 8 eV ε₁ often grazes zero, so the plasmon can be many eV wide, and another zero could have counted. Its energy hasn't been tested against measurement."], "structure": {"cell": {"a": 11.497, "b": 4.164, "c": 8.444, "beta": 95.86}, "sites": [["La", "2a", 0, 0, 0], ["La", "4i", 0.3343, 0, 0.3317], ["Ga", "4i", 0.3735, 0, 0.707], ["Si", "4i", 0.0428, 0, 0.3787], ["Si", "4i", 0.2877, 0, 0.959]], "relaxed_in": "r²SCAN", "starting_structure": "a calculated one from the Alexandria database"}, "values": {"unscreened_plasma_energy_of_free_electrons_eV": 3.97, "least_unscreened_plasma_energy_over_polarisations_eV": 3.27, "polarisation_of_plasmon_and_onset": "in the direction in which the crystal conducts best", "lowest_plasmon_eV": 13.61, "interband_onset_eV": null, "reflectance_percent": {"450 nm": 42, "550 nm": 50, "633 nm": 53, "650 nm": 54}, "permittivity_at_633_nm": {"ε1": -1.9, "ε2": 17}, "dip_in_reflectance": {"wavelength_nm": 470, "reflectance_percent": 42}, "interband_ε2": {"0.5 eV": 57, "0.75 eV": 37, "1 eV": 27, "1.25 eV": 26, "1.5 eV": 23, "2 eV": 16, "3 eV": 13, "5 eV": 7.7}, "plasmonic_quality_−ε1/ε2_at_633_nm": 0.11, "colour_CIELAB": {"L*": 76, "a*": 1, "b*": 8, "C*": 8}, "sunlight_absorbed_by_an_opaque_piece_percent": 44, "daylight_through_a_10_nm_film_percent": 30, "width_of_hyperbolic_range_eV": 0.0, "absorption_of_a_small_sphere_in_water_um2_per_um3": {"400 to 700 nm": 17, "700 to 1350 nm": 5.8}, "mean_interband_ε2_from_800_to_2500_nm": 32}, "ground_state": {"method": "r²SCAN", "program": "dft", "energy_above_hull_meV_per_atom": 24, "magnetic_order": "none"}, "notes_on_the_results": {"notes": ["The free electrons' plasma energy is 3.97 eV (4.5 along b, 4.1 at 20° from c and 3.3 at 26° from a). The plasmon is given for light polarised in the direction in which the crystal conducts best. That polarisation's ε₁ first rises through zero at 2.74 eV, but with an ε₂ of 14 that is too damped to count as a plasmon. The lowest zero that is sharp, or has little loss, is the plasmon at 13.61 eV.", "For light polarised in the direction in which the crystal conducts best, the ε₂ of the transitions between bands is already over 1 at 0.3 eV, the lowest energy that is looked at, so no onset is given. A clear window, in which it stays under 1 just above the plasmon, is looked for only where the plasmon lies under 5 eV.", "At 633 nm, depending on the polarisation, the reflectance runs from 52 to 54%, a contrast of 3 points by the unrounded values.", "The absorption of a small sphere of it in water has no strong, clear peak between 0.5 and 5 eV, but rises to 70 μm² per μm³ by 5 eV. The sphere's plasmon needs ε₁ near −3.5 and a small ε₂.", "From 3.38 eV to 4.43 eV, ε₁ is negative for one polarisation and positive for another, and that is the widest of several such stretches. But to count as hyperbolic it has to be larger in size than ε₂ in both, and no such range is 0.05 eV wide. Within that stretch it comes nearest at 4.04 eV, where ε is −4.0 + 13i along b and 4.3 + 13i at 36° from a."]}, "run_times": {"this_property": ["r²SCAN single point with independent-particle optics (9 atoms, 375 k-points, 132 bands, k·p interpolation between the k-points): 47 s on 16 vCPUs (AMD EPYC)."]}}